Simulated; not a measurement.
{"formula": "Ag3Pd3IrO8", "space_group": "C2/m", "property": "magnetic ground state among collinear orders", "method": {"name": "r²SCAN", "program": "The DFT code, and the DFT code for spin–orbit coupling, in r²SCAN's locally collinear form", "known_error": "On oxides and halides that come out as metals without a U in our tests, it told rightly whether a magnet has a net moment or is an antiferromagnet in 25 of 44, and gave moments to 32 of 38 that have no magnetic order. Its competing phases and elements may have used any of our builds. Put on one zero, their energies agreed within 0.13 meV per atom in nine of ten, but about one magnetic run in fifty ended in another state."}, "notes": ["The moments are spins alone, and a site's is that within a sphere whose radius is about 0.4 of its atom's shortest bond. That holds only a third to three quarters of a 4d or 5d ion's spin.", "A label such as Pd2 counts that element's sites, in the structure's order.", "The values with spin–orbit coupling rest on a further run, with no atom moved and the spins started along c. All the others leave it out.", "Without a U, r²SCAN can turn an insulating oxide or halide with moments into a metal.", "The magnetic orders were compared without spin–orbit coupling, which is strong on Ir, and can change which is lowest.", "r²SCAN can give a metal moments that are too large, or that the real one lacks, and can choose the wrong order."], "caution": "Some of these results are doubtful; see the notes after them.", "values": {"magnetic_order": "antiferromagnetic", "kind_of_order_is_decided_in_this_method": true, "net_moment_μB_per_formula_unit": 0.0, "site_moments_μB": {"Pd2": [0.04, -0.04, 0.0], "Ir": [0.52, -0.52], "O1": [0.09, -0.09], "O3": [0.08, -0.08]}, "with_spin_orbit": {"sizes_of_spin_moments_μB": {"Ir": 0.38}}, "without_it_on_the_same_k_points": {"sizes_of_spin_moments_μB": {"Ir": 0.53}}, "list_of_orders": [{"order": "the ground state's order (spins opposed in all of the Ir–Ir pairs at 6.07 Å, all at 6.18 Å and half at 6.90 Å)", "energy_meV_per_magnetic_atom": -11.2}, {"order": "spins opposed in none of the Ir–Ir pairs at 6.07 Å, none at 6.18 Å and all at 6.90 Å", "energy_meV_per_magnetic_atom": -0.1}, {"order": "parallel spins (0.4 μB on Ir)", "energy_meV_per_magnetic_atom": 0}, {"order": "spins opposed in none of the Ir–Ir pairs at 6.07 Å, all at 6.18 Å and none at 6.90 Å (0.4 μB on Ir)", "energy_meV_per_magnetic_atom": 3.9}]}, "structure": {"cell": {"a": 12.416, "b": 6.068, "c": 6.153, "beta": 117.35}, "sites": [["Ag", "2a", 0, 0, 0], ["Ag", "4f", 0.25, 0.25, 0.5], ["Pd", "2d", 0, 0.5, 0.5], ["Pd", "4e", 0.25, 0.25, 0], ["Ir", "2c", 0, 0, 0.5], ["O", "4i", 0.1466, 0, 0.8069], ["O", "4i", 0.3251, 0, 0.237], ["O", "8j", 0.0561, 0.2459, 0.3638]], "relaxed_in": "r²SCAN", "starting_structure": "a calculated one from the Alexandria database"}, "ground_state": {"method": "r²SCAN", "program": "The DFT code, and the DFT code for spin–orbit coupling, in r²SCAN's locally collinear form", "energy_above_hull_meV_per_atom": 76}, "notes_on_the_results": {"notes": ["By their coarse meshes of k-points, the list's energies can be several meV off.", "Spins are opposed in all of the Ir–Ir pairs at 6.07 Å and in all at 6.15 Å. The spins form alternating (1 1 −1) layers, 4.3 Å apart.", "This is the lowest state found from 16 collinear starts. The list's distances and energies, per Ir, are from rougher runs with fewer k-points, on the structure relaxed from parallel spins. With the two compared states relaxed and with the full k-points, this state lies 13.9 meV per Ir below parallel spins. The list leaves out the state without moments, which lies at +30.", "In its magnetic order, a distortion strains the crystal by up to 0.2%, which is averaged out in the structure that is given.", "The run with the coupling was started afresh, and also from larger moments. The starts ended within 0.1 meV per atom of each other, and the first is given. The spins' common axis was held where it started, and another may be lower in energy.", "With spin–orbit coupling, Ir's spin density can point many ways within each atom, and r²SCAN has no unique form for that. The run with it takes the locally collinear form, which follows the spin's direction at each point. The gap and Ir's spin can depend strongly on that choice, and on the code. The projected form, which is the DFT code's default and takes only the spin along one axis, tends to give narrower gaps, and the multicollinear form wider ones. None is known to be the most accurate.", "The integral of the spin density's size, whatever its direction, is 1.14 μB per formula unit with the coupling and 1.54 without it."]}}